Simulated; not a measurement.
{"guest": "Pd", "face": "hexagonal MoSi₂(10-11)", "about": "Pd in place of Mo, from the face inwards. That bears on whether it gathers at the face of a growing film of MoSi2, or is buried in it. The face was cut from the crystal with a = 4.61, c = 6.60 Å, with Si outermost.", "method": "Plane-wave PAW DFT in VASP 6.6.1, with its usual datasets at 450 eV. rev-vdW-DF2 made the structures, from the proposals of the learned potential PET-MAD. RPBE, BEEF-vdW and r²SCAN+rVV10 are single points on those, with all lengths scaled to each one's own lattice. The face is an ideal one, in a small cell with no other defect, and energies are electronic unless they say otherwise. The slab is Mo18Si40, 10.2 Å thick with its lowest 18 atoms held, in a cell of 0.71 nm² by 23.8 Å. Its k-mesh is 3×3 for structures and 4×4 shifted for energies, which are extrapolated from a Gaussian smearing of 0.2 eV, and have a dipole correction. The slab's runs have no spin, and each state was tested for a magnet from one start in rev-vdW-DF2. Against rev-vdW-DF2's, lengths are +0.5% in RPBE, +0.0% in BEEF-vdW, -0.5% in r²SCAN+rVV10. The guest is counted from solid Pd, and the atom that it replaces from solid Mo, which needn't be in equilibrium with this compound.", "search": "One Mo atom was replaced in each of 4 of its planes. At each site, PET-MAD relaxed 32 starts up to 1.5 Å off the site, and DFT the lowest one or two that stayed within 2.4 Å of it and left the other atoms on theirs. Any structure in which whole planes of the film had slid was set aside, even if lower, since these values are for the unfaulted film. The guest may be lower between the atoms, on top of the face, or where a neighbour has filled the site, none of which is sought here, and nor is any barrier.", "known_errors": ["Our check against measurements, mostly quoted ones, had only lone atoms in pure metals, with no halogen and only two on a lattice site. It added the interstitials' zero-point energies. For the deepest H's energy against the enthalpy of solution in the bulk, in 14 cases (H), rev-vdW-DF2 was off by a mean 0.11 eV (24% of their mean size), and by 21% in the changes between them, which met our mark. The first figure is 42% in RPBE, 52% in BEEF-vdW and 23% in r²SCAN+rVV10. For the face's state against the deepest, beside the enthalpy of segregation, in 15 cases (C, S, Si and H), rev-vdW-DF2 was off by a mean 0.29 eV (23% of their mean size), and by 56% in the changes between them, which missed our mark. The first figure is 25% in RPBE, 25% in BEEF-vdW and 30% in r²SCAN+rVV10. Those on a lattice site were off by 0.70 eV (50%) and 0.75 eV (79%), against measurements that we had marked beforehand as weak.", "In random samples, the differences between a case's states and tops moved by a mean 0.01 eV (1% of their mean size) and at most 0.10 eV, in 174 cases, with two more k-points each way in rev-vdW-DF2. Lone atoms' formation energies then moved by a mean 0.01 eV (1% of their mean size) and at most 0.14 eV, in 171 cases. The Bader charges' grid wasn't tested.", "Our DFT code, a second code with its own datasets, differed on the energies between states and tops by a mean 0.02 eV (1% of their mean size) and at most 0.14 eV, in 122 cases, and in r²SCAN+rVV10 by a mean 0.02 eV (1% of their mean size) and at most 0.15 eV, in 122 cases. It didn't repeat the formation energies.", "On lattice sites, a larger slab moved those differences in rev-vdW-DF2 by a mean 0.11 eV (13% of their mean size) and at most 0.53 eV, in 18 cases, and the formation energies by a mean 0.09 eV (5% of their mean size) and at most 0.59 eV, in 20 cases.", "Between the atoms, a larger slab moved those differences in rev-vdW-DF2 by a mean 0.08 eV (4% of their mean size) and at most 0.37 eV, in 9 cases, and the formation energies by a mean 0.05 eV (4% of their mean size) and at most 0.20 eV, in 9 cases.", "With three times the starts, on the same potential, 1 of 119 states and 1 of 15 tops were new or over 0.05 eV lower."], "sites": [{"site_under_the_outermost_atoms_Å": 1.2, "the_guest_lies": "in the site", "formation_energy_eV": {"rev-vdW-DF2": 0.45, "RPBE": 0.5, "BEEF-vdW": 0.58, "r²SCAN+rVV10": 0.61, "range": "0.16 eV, 30% of their mean size", "signs": "agree"}, "energy_over_that_at_4.6_Å_eV": {"rev-vdW-DF2": -0.89, "RPBE": -0.87, "BEEF-vdW": -0.94, "r²SCAN+rVV10": -0.93, "range": "0.07 eV, 8% of their mean size", "signs": "agree"}, "in_rev-vdW-DF2": {"move_off_the_site_Å": 0.12, "height_over_the_clean_face's_outermost_atoms_Å": -1.27, "nearest_neighbours_Å": {"Si": [2.51, 2.59, 2.59, 2.61, 2.62, 2.68, 2.76, 3.0]}, "bader_charge_e": -0.62, "largest_move_of_a_film_atom_Å": 0.18, "it_and_its_neighbours_Å": "Pd 0.00 0.00 -1.27; Si -1.18 -0.41 -3.44; Si 0.01 2.40 -2.25; Si 1.80 1.71 -0.50; Si 1.41 0.40 -3.43; Si -2.50 -0.76 -1.02; Si 1.33 -2.10 -2.25; Si -1.39 1.99 0.05; Si -0.02 -2.69 0.05"}}, {"site_under_the_outermost_atoms_Å": 1.7, "the_guest_lies": "in the site", "formation_energy_eV": {"rev-vdW-DF2": 0.59, "RPBE": 0.67, "BEEF-vdW": 0.79, "r²SCAN+rVV10": 0.78, "range": "0.20 eV, 28% of their mean size", "signs": "agree"}, "energy_over_that_at_4.6_Å_eV": {"rev-vdW-DF2": -0.75, "RPBE": -0.71, "BEEF-vdW": -0.73, "r²SCAN+rVV10": -0.75, "range": "0.04 eV, 5% of their mean size", "signs": "agree"}, "in_rev-vdW-DF2": {"move_off_the_site_Å": 0.21, "height_over_the_clean_face's_outermost_atoms_Å": -1.87, "nearest_neighbours_Å": {"Si": [2.5, 2.54, 2.58, 2.6, 2.63, 2.71, 2.75, 2.86]}, "bader_charge_e": -0.63, "largest_move_of_a_film_atom_Å": 0.28, "it_and_its_neighbours_Å": "Pd 0.00 0.00 -1.87; Si -1.86 0.64 -3.40; Si 1.29 -2.02 -2.70; Si -1.81 -1.80 -2.18; Si 0.02 2.43 -2.79; Si 1.38 0.35 -4.08; Si -1.30 1.96 -0.51; Si 1.28 1.49 0.06; Si 2.59 -0.44 -0.72"}}, {"site_under_the_outermost_atoms_Å": 2.4, "the_guest_lies": "in the site", "formation_energy_eV": {"rev-vdW-DF2": 0.68, "RPBE": 0.73, "BEEF-vdW": 0.88, "r²SCAN+rVV10": 0.81, "range": "0.20 eV, 26% of their mean size", "signs": "agree"}, "energy_over_that_at_4.6_Å_eV": {"rev-vdW-DF2": -0.66, "RPBE": -0.64, "BEEF-vdW": -0.65, "r²SCAN+rVV10": -0.73, "range": "0.09 eV, 13% of their mean size", "signs": "agree"}, "in_rev-vdW-DF2": {"move_off_the_site_Å": 0.16, "height_over_the_clean_face's_outermost_atoms_Å": -2.45, "nearest_neighbours_Å": {"Si": [2.52, 2.56, 2.59, 2.6, 2.63, 2.65, 2.66, 2.67, 2.98], "Mo": [3.02]}, "bader_charge_e": -0.64, "largest_move_of_a_film_atom_Å": 0.39, "it_and_its_neighbours_Å": "Pd 0.00 0.00 -2.45; Si -1.25 -1.56 -3.98; Si 1.29 0.39 -4.63; Si 2.46 0.76 -2.20; Si 1.29 -2.05 -3.42; Si -2.55 0.51 -2.79; Si 1.09 0.32 -0.06; Si -1.28 -0.20 -0.12; Si -0.09 2.49 -3.41; Si -0.03 -2.53 -0.88; Mo -1.21 0.87 -5.08"}}, {"site_under_the_outermost_atoms_Å": 4.6, "the_guest_lies": "in the site", "formation_energy_eV": {"rev-vdW-DF2": 1.34, "RPBE": 1.37, "BEEF-vdW": 1.52, "r²SCAN+rVV10": 1.54, "range": "0.20 eV, 14% of their mean size", "signs": "agree"}, "in_rev-vdW-DF2": {"move_off_the_site_Å": 0.1, "height_over_the_clean_face's_outermost_atoms_Å": -4.64, "nearest_neighbours_Å": {"Si": [2.57, 2.58, 2.61, 2.68, 2.69, 2.7, 2.71, 2.72, 2.88, 2.99], "Mo": [3.09, 3.11]}, "bader_charge_e": -0.57, "largest_move_of_a_film_atom_Å": 0.19, "it_and_its_neighbours_Å": "Pd 0.00 0.00 -4.64; Si -1.19 -0.31 -6.90; Si 1.76 1.75 -3.95; Si -2.52 -0.71 -4.56; Si 1.34 0.46 -6.91; Si 1.34 -2.06 -5.73; Si -0.03 2.47 -5.73; Si 1.82 -0.57 -2.72; Si -0.09 -2.40 -3.36; Si -1.41 2.13 -3.31; Si -1.41 -0.35 -2.03; Mo 3.05 -0.23 -5.13; Mo -1.16 -2.70 -5.66"}}], "run_times": ["rev-vdW-DF2 single points on a crystal at several volumes in VASP, 3 runs (1 to 9 atoms): 353 to 502 s each on 16 vCPUs (AMD EPYC, Intel Xeon).", "RPBE single points on a crystal at several volumes in VASP, 3 runs (1 to 9 atoms): 25 to 166 s each on 16 vCPUs (AMD EPYC, Intel Xeon).", "BEEF-vdW single points on a crystal at several volumes in VASP, 3 runs (1 to 9 atoms): 225 to 733 s each on 16 vCPUs (AMD EPYC, Intel Xeon).", "r²SCAN+rVV10 single points on a crystal at several volumes in VASP, 3 runs (1 to 9 atoms): 84 to 584 s each on 16 vCPUs (AMD EPYC).", "a search with the learned potential PET-MAD, 5 runs (58 atoms): 49 to 76 s each on 16 vCPUs (AMD EPYC, Intel Xeon).", "rev-vdW-DF2 relaxation of a slab in VASP, with the learned potential PET-MAD choosing the steps, 7 runs (58 atoms): 420 to 801 s each on 16 vCPUs (AMD EPYC, Intel Xeon).", "rev-vdW-DF2 single point on a slab in VASP, with Bader's charges by critic2, 5 runs (58 atoms): 386 to 622 s each on 16 vCPUs (AMD EPYC).", "RPBE, BEEF-vdW and r²SCAN+rVV10 single points on a slab in VASP, 5 runs (58 atoms): 1,697 to 2,426 s each on 16 vCPUs (AMD EPYC, Intel Xeon).", "rev-vdW-DF2 test for spin in VASP, 5 runs (58 atoms): 879 to 1,440 s each on 16 vCPUs (AMD EPYC, Intel Xeon)."]}